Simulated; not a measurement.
{"formula": "C2H2N8O3Pb", "space_group": "C2/c", "property": "Seebeck coefficient against doping and temperature", "of": {"carriers": "electrons"}, "method": {"name": "Boltzmann equation at a constant relaxation time, on r²SCAN's bands with spin–orbit coupling and without rVV10", "program": "The DFT code and BoltzTraP2 26.3.1", "known_error": "In our only tests with gaps over 1 eV in r²SCAN, on three oxides and TiCoSb, whose gaps reach 2.2 eV, it fell short of all 14 measured coefficients, typically by a third."}, "notes": ["BoltzTraP2 interpolated the bands from 129 k-points that symmetry leaves distinct, and misses further points near the edges by about 4 meV.", "Each mass is that of one parabolic band with as many electrons and the same conductivity or Seebeck coefficient.", "The values without an axis are for grains of all orientations side by side. In so low a symmetry the axes are the conductivity's principal ones, which are found anew at each doping and temperature.", "While one sign of carrier conducts, the coefficient depends on how the relaxation time changes with energy, and not on its length. The second set of values has scattering in proportion to the density of states, which in doped crystals missed measurements by more, nearly always falling short, and sometimes had the wrong sign.", "The highest power factor is sought among the dopings of 10¹⁷ to 10²¹ per cm³ that give the coefficient the carriers' own sign, and leave the Fermi level within 0.5 eV of the gap.", "Doping only moves the Fermi level in the static crystal's bands, which is crude at 10²¹ per cm³. Phonon drag and polarons are left out, and whether the crystal can be so doped or so heated isn't calculated.", "The remaining notes are on the crystal's structure and ground state.", "The gap in r²SCAN+rVV10 is typically 20 to 30% too narrow, by our tests."], "values": {"net_doping_per_cm3": [1e+18, 1e+19, 1e+20, 1e+21], "seebeck_coefficient_microvolt_per_K": {"300 K": [-654, -456, -261, -86], "600 K": [-723, -524, -326, -132], "900 K": [-758, -559, -361, -164]}, "seebeck_coefficient_with_scattering_by_density_of_states_microvolt_per_K": {"300 K": [-593, -395, -203, -44], "600 K": [-680, -481, -284, -100], "900 K": [-729, -530, -333, -143]}, "seebeck_coefficient_by_axis_microvolt_per_K": {"best conducting": {"300 K": [-666, -468, -273, -97], "600 K": [-728, -530, -332, -133], "900 K": [-754, -556, -357, -156]}, "second": {"300 K": [-640, -442, -247, -78], "600 K": [-724, -526, -329, -145], "900 K": [-774, -575, -378, -187]}, "third": {"300 K": [-640, -442, -246, -59], "600 K": [-702, -503, -305, -108], "900 K": [-746, -547, -349, -157]}}, "conductivity_over_relaxation_time_1e18_per_ohm_m_s": {"300 K": [0.01, 0.1, 0.99, 7.5], "600 K": [0.0068, 0.068, 0.66, 5.4], "900 K": [0.005, 0.05, 0.49, 4.2]}, "conductivity_over_relaxation_time_by_axis_1e18_per_ohm_m_s": {"best conducting": {"300 K": [0.016, 0.16, 1.6, 13], "600 K": [0.012, 0.12, 1.1, 9.7], "900 K": [0.0086, 0.085, 0.84, 7.2]}, "second": {"300 K": [0.008, 0.08, 0.77, 5.0], "600 K": [0.005, 0.05, 0.49, 3.9], "900 K": [0.0038, 0.038, 0.38, 3.3]}, "third": {"300 K": [0.0065, 0.065, 0.62, 4.1], "600 K": [0.0037, 0.037, 0.36, 2.6], "900 K": [0.0025, 0.025, 0.24, 2.0]}}, "fermi_level_above_the_conduction_band_bottom_eV": {"300 K": [-0.14, -0.08, -0.01, 0.08], "600 K": [-0.33, -0.21, -0.09, 0.05], "900 K": [-0.55, -0.37, -0.19, 0.01]}, "conductivity_mass_in_electron_masses": {"300 K": [2.8, 2.8, 2.9, 3.8], "600 K": [4.1, 4.2, 4.2, 5.2], "900 K": [5.7, 5.7, 5.8, 6.7]}, "seebeck_mass_in_electron_masses": {"300 K": [3.5, 3.5, 3.4, 3.0], "600 K": [3.0, 2.9, 2.9, 2.6], "900 K": [2.6, 2.6, 2.6, 2.3]}, "highest_power_factor_over_relaxation_time_1e10_W_per_m_K2_s": {"300 K": 8.3, "600 K": 11, "900 K": 12}, "doping_at_that_power_factor_per_cm3": {"300 K": 3e+20, "600 K": 5e+20, "900 K": 7e+20}, "seebeck_coefficient_at_that_power_factor_microvolt_per_K": {"300 K": -169, "600 K": -190, "900 K": -193}, "gap_of_these_bands_eV": 3.27}, "structure": {"cell": {"a": 14.314, "b": 6.464, "c": 8.454, "beta": 121.34}, "sites": [["Pb", "4e", 0, 0.1003, 0.25], ["C", "8f", 0.2421, 0.2382, 0.91], ["O", "4e", 0, 0.481, 0.25], ["O", "8f", 0.0744, 0.2109, 0.0239], ["N", "8f", 0.1483, 0.1992, 0.753], ["N", "8f", 0.1708, 0.2026, 0.6185], ["N", "8f", 0.1789, 0.2428, 0.1317], ["N", "8f", 0.2252, 0.2623, 0.3148], ["H", "8f", 0.0179, 0.4258, 0.853]], "relaxed_in": "r²SCAN+rVV10", "starting_structure": "a measured one from the Crystallography Open Database"}, "ground_state": {"method": "r²SCAN+rVV10", "program": "dft", "energy_above_hull_meV_per_atom": 492, "magnetic_order": "none"}, "notes_on_the_results": {"notes": ["The bands have a gap of 3.27 eV, against a gap of 3.33 eV without spin–orbit coupling.", "Within 0.3 eV of their bottom, the conduction bands have minima at a point near k = (0, 0.36, 0) (2 valleys) and at the zone-boundary point k = (1, 0, 0) (one valley, 0.22 eV higher). Here k is in the reciprocal axes of the conventional cell. Valleys with a barrier of under 15 meV between them count as one."]}, "run_times": {"this_property": ["r²SCAN single point (32 atoms, 36 k-points): 11 s on 4 vCPUs (AMD EPYC).", "r²SCAN single point (32 atoms, 120 k-points): 10 s on 16 vCPUs (AMD EPYC).", "r²SCAN single point with band energies, 2 runs (32 atoms, 36 k-points): 10 s (bands at 32 k-points) and 11 s (bands at 66 k-points) on 16 vCPUs (AMD EPYC).", "r²SCAN+SOC single point with band energies, 2 runs (32 atoms, 36 k-points): 23 s (bands at 36 k-points) and 76 s (bands at 129 k-points) on 16 vCPUs.", "BoltzTraP2, band interpolation and Boltzmann transport (32 atoms, 13 bands, 129 irreducible k-points): 5 s on 4 vCPUs (AMD EPYC).", "BoltzTraP2, band interpolation and search for valleys (32 atoms, 13 bands, 129 irreducible k-points): 2 s on 4 vCPUs (AMD EPYC).", "Together these used 36 vCPU-minutes."]}}